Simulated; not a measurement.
{"series": "On α-AlF₃(01-12) at its fivefold site, a reagent hands one Br to one Al atom, and leaves with one of the surface's halogen atoms", "what_changes": "the reagent", "about": "These values are gathered from the members' own records, and the series may have further members that aren't given here. A pair of members is compared in the methods that have both. The methods disagree on it if two put it in opposite orders, each by more than any stated margin, and it's otherwise too close to tell if one is within that margin. Signs are counted likewise. A percentage is null where the mean size is within the margin. Agreement between methods doesn't show that they're right.", "quantities": [{"quantity": "the barrier from the lowest earlier minimum on the surface to the saddle, in eV", "methods_and_checks": ["A model of a step in thermal atomic layer etching. Materials and reagents are varied systematically, so this pair needn't be a known or workable etch. A star marks what is bound to the surface. Each gas is the one written molecule, though some would condense or form dimers, as those of Al and Ga do strongly. Plane-wave PAW DFT on slabs in the DFT code, with no zero-point terms. A learned potential proposed the structures, r²SCAN+rVV10 converged them, and any other method is a single point on those. This sort missed our check against the temperatures at which chlorosilanes begin to exchange Cl for F on fluoride powders, which tests only an order. Over 14 cases, the path's highest point over the free reagent in r²SCAN+rVV10 put 16 of 22 like pairs (73%) in the measured order, where the mark was 75% and chance gives 50%. No other reagent or sort of surface was tested. Si(CH₃)₄, which doesn't react, lay above SiCl₄ on 5 of the 5 fluorides that have both values, where the mark was 5 of 6. No single step's measured barrier was found. RPBE has no dispersion term, so can put a state that dispersion binds, as it does a large adsorbed molecule, far too high. The methods' agreement is therefore also counted without it. A search with twice the effort and another seed led DFT to a highest saddle or a product over 0.1 eV lower in 8 of 28 repeated cases (by up to 1.19 eV), and to another sort of outcome in 3. On bare oxides alone, it found a lower one in 4 of 7. "], "members": [{"member": "BBr₃", "note": "F* + BBr₃ → Br* + BFBr₂. B goes to a terminal F that isn't bonded to that Al atom. The B–F bond forms before the path's start. A rough scan in DFT found no higher saddle on the way into that adduct. In r²SCAN+rVV10 this path's own products lie 0.3 eV above the saddle. Once the gas had left, the ligand moved to another atom.", "r²SCAN+rVV10": 0.58, "HSE06-D3(BJ)": 0.59, "rev-vdW-DF2": 0.53, "RPBE": 0.37, "ωB97M-V": 0.53}, {"member": "HBr", "note": "F* + HBr → Br* + HF. H goes to a terminal F that isn't bonded to that Al atom. Once the gas had left, the ligand moved to another atom. The path rises with no saddle."}, {"member": "SiBr₄", "note": "F* + SiBr₄ → Br* + SiFBr₃. Si goes to a terminal F that isn't bonded to that Al atom. In r²SCAN+rVV10 this path's own products lie 0.3 eV above the saddle. Once the gas had left, the ligand moved to another atom.", "r²SCAN+rVV10": 0.24, "HSE06-D3(BJ)": 0.25, "rev-vdW-DF2": 0.3, "RPBE": 0.86, "ωB97M-V": 0.15}], "agreement": {"margin": 0.03, "all methods but RPBE": {"on_each_member's_sign": {"agree": 2, "disagree": 0}, "on_each_pair's_order": {"agree": 1, "disagree": 0}}, "all methods": {"on_each_member's_sign": {"agree": 2, "disagree": 0}, "on_each_pair's_order": {"agree": 0, "disagree": 1}}, "HSE06-D3(BJ) against r²SCAN+rVV10": {"on_each_member's_sign": {"agree": 2, "disagree": 0}, "on_each_pair's_order": {"agree": 1, "disagree": 0}, "mean_difference": 0.01, "mean_absolute_difference_as_percent_of_the_mean_size": 2.4, "mean_absolute_difference_in_changes_between_members_as_percent_of_their_mean_size": 0.0}, "rev-vdW-DF2 against r²SCAN+rVV10": {"on_each_member's_sign": {"agree": 2, "disagree": 0}, "on_each_pair's_order": {"agree": 1, "disagree": 0}, "mean_difference": 0.005, "mean_absolute_difference_as_percent_of_the_mean_size": 13.4, "mean_absolute_difference_in_changes_between_members_as_percent_of_their_mean_size": 32.4}, "ωB97M-V against r²SCAN+rVV10": {"on_each_member's_sign": {"agree": 2, "disagree": 0}, "on_each_pair's_order": {"agree": 1, "disagree": 0}, "mean_difference": -0.07, "mean_absolute_difference_as_percent_of_the_mean_size": 17.1, "mean_absolute_difference_in_changes_between_members_as_percent_of_their_mean_size": 11.8}, "RPBE against r²SCAN+rVV10": {"on_each_member's_sign": {"agree": 2, "disagree": 0}, "on_each_pair's_order": {"agree": 0, "disagree": 1}, "mean_difference": 0.205, "mean_absolute_difference_as_percent_of_the_mean_size": 101.2, "mean_absolute_difference_in_changes_between_members_as_percent_of_their_mean_size": 244.1}}}, {"quantity": "the largest rise on the whole way from the reactants to the products, any desorption included, in eV", "methods_and_checks": ["A model of a step in thermal atomic layer etching. Materials and reagents are varied systematically, so this pair needn't be a known or workable etch. A star marks what is bound to the surface. Each gas is the one written molecule, though some would condense or form dimers, as those of Al and Ga do strongly. Plane-wave PAW DFT on slabs in the DFT code, with no zero-point terms. A learned potential proposed the structures, r²SCAN+rVV10 converged them, and any other method is a single point on those. This sort missed our check against the temperatures at which chlorosilanes begin to exchange Cl for F on fluoride powders, which tests only an order. Over 14 cases, the path's highest point over the free reagent in r²SCAN+rVV10 put 16 of 22 like pairs (73%) in the measured order, where the mark was 75% and chance gives 50%. No other reagent or sort of surface was tested. Si(CH₃)₄, which doesn't react, lay above SiCl₄ on 5 of the 5 fluorides that have both values, where the mark was 5 of 6. No single step's measured barrier was found. RPBE has no dispersion term, so can put a state that dispersion binds, as it does a large adsorbed molecule, far too high. The methods' agreement is therefore also counted without it. A search with twice the effort and another seed led DFT to a highest saddle or a product over 0.1 eV lower in 8 of 28 repeated cases (by up to 1.19 eV), and to another sort of outcome in 3. On bare oxides alone, it found a lower one in 4 of 7. "], "members": [{"member": "BBr₃", "note": "F* + BBr₃ → Br* + BFBr₂. B goes to a terminal F that isn't bonded to that Al atom. The B–F bond forms before the path's start. A rough scan in DFT found no higher saddle on the way into that adduct. In r²SCAN+rVV10 this path's own products lie 0.3 eV above the saddle. Once the gas had left, the ligand moved to another atom. In r²SCAN+rVV10 it is the leaving molecule's desorption (with any later settling of the surface), after the exchange, from the most strongly bound state that a separate search found, into which no path was calculated. Along the path alone it's 1.04 eV.", "r²SCAN+rVV10": 1.3, "HSE06-D3(BJ)": 1.2, "rev-vdW-DF2": 0.97, "RPBE": 0.64, "ωB97M-V": 1.23}, {"member": "HBr", "note": "F* + HBr → Br* + HF. H goes to a terminal F that isn't bonded to that Al atom. Once the gas had left, the ligand moved to another atom. The path was followed only to where the leaving halogen is still bonded to the surface, so a saddle may follow, and the rise may be larger. In r²SCAN+rVV10 it is the leaving molecule's desorption (with any later settling of the surface), after the exchange, from the most strongly bound state that a separate search found, into which no path was calculated. Along the path alone it's 1.40 eV. No saddle was found on its path. Its own record lists a doubt.", "r²SCAN+rVV10": 1.67, "HSE06-D3(BJ)": 1.45, "rev-vdW-DF2": 1.44, "RPBE": 0.93, "ωB97M-V": 1.51}, {"member": "SiBr₄", "note": "F* + SiBr₄ → Br* + SiFBr₃. Si goes to a terminal F that isn't bonded to that Al atom. In r²SCAN+rVV10 this path's own products lie 0.3 eV above the saddle. Once the gas had left, the ligand moved to another atom. In r²SCAN+rVV10 it is the leaving molecule's desorption (with any later settling of the surface), after the exchange, from the most strongly bound state that a separate search found, into which no path was calculated. Along the path alone it's 0.58 eV.", "r²SCAN+rVV10": 1.08, "HSE06-D3(BJ)": 1.04, "rev-vdW-DF2": 0.85, "RPBE": 1.24, "ωB97M-V": 1.09}], "agreement": {"margin": 0.03, "all methods but RPBE": {"on_each_member's_sign": {"agree": 3, "disagree": 0}, "on_each_pair's_order": {"agree": 3, "disagree": 0}}, "all methods": {"on_each_member's_sign": {"agree": 3, "disagree": 0}, "on_each_pair's_order": {"agree": 1, "disagree": 2}}, "HSE06-D3(BJ) against r²SCAN+rVV10": {"on_each_member's_sign": {"agree": 3, "disagree": 0}, "on_each_pair's_order": {"agree": 3, "disagree": 0}, "mean_difference": -0.12, "mean_absolute_difference_as_percent_of_the_mean_size": 8.9, "mean_absolute_difference_in_changes_between_members_as_percent_of_their_mean_size": 30.5}, "rev-vdW-DF2 against r²SCAN+rVV10": {"on_each_member's_sign": {"agree": 3, "disagree": 0}, "on_each_pair's_order": {"agree": 3, "disagree": 0}, "mean_difference": -0.263, "mean_absolute_difference_as_percent_of_the_mean_size": 19.5, "mean_absolute_difference_in_changes_between_members_as_percent_of_their_mean_size": 16.9}, "ωB97M-V against r²SCAN+rVV10": {"on_each_member's_sign": {"agree": 3, "disagree": 0}, "on_each_pair's_order": {"agree": 3, "disagree": 0}, "mean_difference": -0.0733, "mean_absolute_difference_as_percent_of_the_mean_size": 5.9, "mean_absolute_difference_in_changes_between_members_as_percent_of_their_mean_size": 28.8}, "RPBE against r²SCAN+rVV10": {"on_each_member's_sign": {"agree": 3, "disagree": 0}, "on_each_pair's_order": {"agree": 1, "disagree": 2}, "mean_difference": -0.413, "mean_absolute_difference_as_percent_of_the_mean_size": 38.5, "mean_absolute_difference_in_changes_between_members_as_percent_of_their_mean_size": 152.5}}}, {"quantity": "the saddle's energy from the gas, in eV", "methods_and_checks": ["A model of a step in thermal atomic layer etching. Materials and reagents are varied systematically, so this pair needn't be a known or workable etch. A star marks what is bound to the surface. Each gas is the one written molecule, though some would condense or form dimers, as those of Al and Ga do strongly. Plane-wave PAW DFT on slabs in the DFT code, with no zero-point terms. A learned potential proposed the structures, r²SCAN+rVV10 converged them, and any other method is a single point on those. This sort missed our check against the temperatures at which chlorosilanes begin to exchange Cl for F on fluoride powders, which tests only an order. Over 14 cases, the path's highest point over the free reagent in r²SCAN+rVV10 put 16 of 22 like pairs (73%) in the measured order, where the mark was 75% and chance gives 50%. No other reagent or sort of surface was tested. Si(CH₃)₄, which doesn't react, lay above SiCl₄ on 5 of the 5 fluorides that have both values, where the mark was 5 of 6. No single step's measured barrier was found. RPBE has no dispersion term, so can put a state that dispersion binds, as it does a large adsorbed molecule, far too high. The methods' agreement is therefore also counted without it. A search with twice the effort and another seed led DFT to a highest saddle or a product over 0.1 eV lower in 8 of 28 repeated cases (by up to 1.19 eV), and to another sort of outcome in 3. On bare oxides alone, it found a lower one in 4 of 7. "], "members": [{"member": "BBr₃", "note": "F* + BBr₃ → Br* + BFBr₂. B goes to a terminal F that isn't bonded to that Al atom. The B–F bond forms before the path's start. A rough scan in DFT found no higher saddle on the way into that adduct. In r²SCAN+rVV10 this path's own products lie 0.3 eV above the saddle. Once the gas had left, the ligand moved to another atom.", "r²SCAN+rVV10": -0.56, "HSE06-D3(BJ)": -0.51, "rev-vdW-DF2": -0.32, "RPBE": 0.64, "ωB97M-V": -0.61}, {"member": "HBr", "note": "F* + HBr → Br* + HF. H goes to a terminal F that isn't bonded to that Al atom. Once the gas had left, the ligand moved to another atom. The path rises with no saddle."}, {"member": "SiBr₄", "note": "F* + SiBr₄ → Br* + SiFBr₃. Si goes to a terminal F that isn't bonded to that Al atom. In r²SCAN+rVV10 this path's own products lie 0.3 eV above the saddle. Once the gas had left, the ligand moved to another atom.", "r²SCAN+rVV10": -0.51, "HSE06-D3(BJ)": -0.41, "rev-vdW-DF2": -0.19, "RPBE": 1.24, "ωB97M-V": -0.54}], "agreement": {"margin": 0.03, "all methods but RPBE": {"on_each_member's_sign": {"agree": 2, "disagree": 0}, "on_each_pair's_order": {"agree": 1, "disagree": 0}}, "all methods": {"on_each_member's_sign": {"agree": 0, "disagree": 2}, "on_each_pair's_order": {"agree": 1, "disagree": 0}}, "HSE06-D3(BJ) against r²SCAN+rVV10": {"on_each_member's_sign": {"agree": 2, "disagree": 0}, "on_each_pair's_order": {"agree": 1, "disagree": 0}, "mean_difference": 0.075, "mean_absolute_difference_as_percent_of_the_mean_size": 14.0, "mean_absolute_difference_in_changes_between_members_as_percent_of_their_mean_size": 100.0}, "rev-vdW-DF2 against r²SCAN+rVV10": {"on_each_member's_sign": {"agree": 2, "disagree": 0}, "on_each_pair's_order": {"agree": 1, "disagree": 0}, "mean_difference": 0.28, "mean_absolute_difference_as_percent_of_the_mean_size": 52.3, "mean_absolute_difference_in_changes_between_members_as_percent_of_their_mean_size": 160.0}, "ωB97M-V against r²SCAN+rVV10": {"on_each_member's_sign": {"agree": 2, "disagree": 0}, "on_each_pair's_order": {"agree": 1, "disagree": 0}, "mean_difference": -0.04, "mean_absolute_difference_as_percent_of_the_mean_size": 7.5, "mean_absolute_difference_in_changes_between_members_as_percent_of_their_mean_size": 40.0}, "RPBE against r²SCAN+rVV10": {"on_each_member's_sign": {"agree": 0, "disagree": 2}, "on_each_pair's_order": {"agree": 1, "disagree": 0}, "mean_difference": 1.48, "mean_absolute_difference_as_percent_of_the_mean_size": 275.7, "mean_absolute_difference_in_changes_between_members_as_percent_of_their_mean_size": 1100.0}}}, {"quantity": "the adsorption energy, in eV", "methods_and_checks": ["A model of a step in thermal atomic layer etching. Materials and reagents are varied systematically, so this pair needn't be a known or workable etch. A star marks what is bound to the surface. Each gas is the one written molecule, though some would condense or form dimers, as those of Al and Ga do strongly. Plane-wave PAW DFT on slabs in the DFT code, with no zero-point terms. A learned potential proposed the structures, r²SCAN+rVV10 converged them, and any other method is a single point on those. This sort missed our check against the temperatures at which chlorosilanes begin to exchange Cl for F on fluoride powders, which tests only an order. Over 14 cases, the path's highest point over the free reagent in r²SCAN+rVV10 put 16 of 22 like pairs (73%) in the measured order, where the mark was 75% and chance gives 50%. No other reagent or sort of surface was tested. Si(CH₃)₄, which doesn't react, lay above SiCl₄ on 5 of the 5 fluorides that have both values, where the mark was 5 of 6. No single step's measured barrier was found. RPBE has no dispersion term, so can put a state that dispersion binds, as it does a large adsorbed molecule, far too high. The methods' agreement is therefore also counted without it. A search with twice the effort and another seed led DFT to a highest saddle or a product over 0.1 eV lower in 8 of 28 repeated cases (by up to 1.19 eV), and to another sort of outcome in 3. On bare oxides alone, it found a lower one in 4 of 7. "], "members": [{"member": "BBr₃", "note": "F* + BBr₃ → Br* + BFBr₂. The gas is bound as an adduct, by its B to the surface's F. Once the gas had left, the ligand moved to another atom.", "r²SCAN+rVV10": -1.15, "HSE06-D3(BJ)": -1.1, "rev-vdW-DF2": -0.84, "RPBE": 0.27, "ωB97M-V": -1.13}, {"member": "HBr", "note": "F* + HBr → Br* + HF. Once the gas had left, the ligand moved to another atom. Its own record lists a doubt.", "r²SCAN+rVV10": -1.02, "HSE06-D3(BJ)": -0.93, "rev-vdW-DF2": -0.85, "RPBE": -0.26, "ωB97M-V": -0.86}, {"member": "SiBr₄", "note": "F* + SiBr₄ → Br* + SiFBr₃. The gas is bound as an adduct, by its Si to the surface's F. Once the gas had left, the ligand moved to another atom.", "r²SCAN+rVV10": -0.75, "HSE06-D3(BJ)": -0.66, "rev-vdW-DF2": -0.46, "RPBE": 0.94, "ωB97M-V": -0.69}], "agreement": {"margin": 0.03, "all methods but RPBE": {"on_each_member's_sign": {"agree": 3, "disagree": 0}, "on_each_pair's_order": {"agree": 2, "disagree": 0, "too_close_to_tell": 1}}, "all methods": {"on_each_member's_sign": {"agree": 1, "disagree": 2}, "on_each_pair's_order": {"agree": 2, "disagree": 1}}, "HSE06-D3(BJ) against r²SCAN+rVV10": {"on_each_member's_sign": {"agree": 3, "disagree": 0}, "on_each_pair's_order": {"agree": 3, "disagree": 0}, "mean_difference": 0.0767, "mean_absolute_difference_as_percent_of_the_mean_size": 7.9, "mean_absolute_difference_in_changes_between_members_as_percent_of_their_mean_size": 10.0}, "rev-vdW-DF2 against r²SCAN+rVV10": {"on_each_member's_sign": {"agree": 3, "disagree": 0}, "on_each_pair's_order": {"agree": 2, "disagree": 0, "too_close_to_tell": 1}, "mean_difference": 0.257, "mean_absolute_difference_as_percent_of_the_mean_size": 26.4, "mean_absolute_difference_in_changes_between_members_as_percent_of_their_mean_size": 35.0}, "ωB97M-V against r²SCAN+rVV10": {"on_each_member's_sign": {"agree": 3, "disagree": 0}, "on_each_pair's_order": {"agree": 3, "disagree": 0}, "mean_difference": 0.08, "mean_absolute_difference_as_percent_of_the_mean_size": 8.2, "mean_absolute_difference_in_changes_between_members_as_percent_of_their_mean_size": 35.0}, "RPBE against r²SCAN+rVV10": {"on_each_member's_sign": {"agree": 1, "disagree": 2}, "on_each_pair's_order": {"agree": 2, "disagree": 1}, "mean_difference": 1.29, "mean_absolute_difference_as_percent_of_the_mean_size": 132.5, "mean_absolute_difference_in_changes_between_members_as_percent_of_their_mean_size": 232.5}}}, {"quantity": "the reaction energy, in eV", "methods_and_checks": ["A model of a step in thermal atomic layer etching. Materials and reagents are varied systematically, so this pair needn't be a known or workable etch. A star marks what is bound to the surface. Each gas is the one written molecule, though some would condense or form dimers, as those of Al and Ga do strongly. Plane-wave PAW DFT on slabs in the DFT code, with no zero-point terms. A learned potential proposed the structures, r²SCAN+rVV10 converged them, and any other method is a single point on those. This sort missed our check against the temperatures at which chlorosilanes begin to exchange Cl for F on fluoride powders, which tests only an order. Over 14 cases, the path's highest point over the free reagent in r²SCAN+rVV10 put 16 of 22 like pairs (73%) in the measured order, where the mark was 75% and chance gives 50%. No other reagent or sort of surface was tested. Si(CH₃)₄, which doesn't react, lay above SiCl₄ on 5 of the 5 fluorides that have both values, where the mark was 5 of 6. No single step's measured barrier was found. RPBE has no dispersion term, so can put a state that dispersion binds, as it does a large adsorbed molecule, far too high. The methods' agreement is therefore also counted without it. A search with twice the effort and another seed led DFT to a highest saddle or a product over 0.1 eV lower in 8 of 28 repeated cases (by up to 1.19 eV), and to another sort of outcome in 3. On bare oxides alone, it found a lower one in 4 of 7. "], "members": [{"member": "BBr₃", "note": "F* + BBr₃ → Br* + BFBr₂. Once the gas had left, the ligand moved to another atom. A first search with the ligand held on the reacting atom put it 0.7 eV higher in r²SCAN+rVV10.", "r²SCAN+rVV10": -0.31, "HSE06-D3(BJ)": -0.36, "rev-vdW-DF2": -0.26, "RPBE": -0.14, "ωB97M-V": -0.38}, {"member": "HBr", "note": "F* + HBr → Br* + HF. Once the gas had left, the ligand moved to another atom. A first search with the ligand held on the reacting atom put it 0.7 eV higher in r²SCAN+rVV10. Its own record lists a doubt.", "r²SCAN+rVV10": 0.38, "HSE06-D3(BJ)": 0.24, "rev-vdW-DF2": 0.38, "RPBE": 0.48, "ωB97M-V": 0.33}, {"member": "SiBr₄", "note": "F* + SiBr₄ → Br* + SiFBr₃. Once the gas had left, the ligand moved to another atom. A first search with the ligand held on the reacting atom put it 0.7 eV higher in r²SCAN+rVV10.", "r²SCAN+rVV10": -0.17, "HSE06-D3(BJ)": -0.17, "rev-vdW-DF2": -0.1, "RPBE": 0.02, "ωB97M-V": -0.21}], "agreement": {"margin": 0.03, "all methods but RPBE": {"on_each_member's_sign": {"agree": 3, "disagree": 0}, "on_each_pair's_order": {"agree": 3, "disagree": 0}}, "all methods": {"on_each_member's_sign": {"agree": 2, "disagree": 0, "too_close_to_tell": 1}, "on_each_pair's_order": {"agree": 3, "disagree": 0}}, "HSE06-D3(BJ) against r²SCAN+rVV10": {"on_each_member's_sign": {"agree": 3, "disagree": 0}, "on_each_pair's_order": {"agree": 3, "disagree": 0}, "mean_difference": -0.0633, "mean_absolute_difference_as_percent_of_the_mean_size": 22.1, "mean_absolute_difference_in_changes_between_members_as_percent_of_their_mean_size": 20.3}, "rev-vdW-DF2 against r²SCAN+rVV10": {"on_each_member's_sign": {"agree": 3, "disagree": 0}, "on_each_pair's_order": {"agree": 3, "disagree": 0}, "mean_difference": 0.04, "mean_absolute_difference_as_percent_of_the_mean_size": 14.0, "mean_absolute_difference_in_changes_between_members_as_percent_of_their_mean_size": 10.1}, "ωB97M-V against r²SCAN+rVV10": {"on_each_member's_sign": {"agree": 3, "disagree": 0}, "on_each_pair's_order": {"agree": 3, "disagree": 0}, "mean_difference": -0.0533, "mean_absolute_difference_as_percent_of_the_mean_size": 18.6, "mean_absolute_difference_in_changes_between_members_as_percent_of_their_mean_size": 4.3}, "RPBE against r²SCAN+rVV10": {"on_each_member's_sign": {"agree": 2, "disagree": 0, "too_close_to_tell": 1}, "on_each_pair's_order": {"agree": 3, "disagree": 0}, "mean_difference": 0.153, "mean_absolute_difference_as_percent_of_the_mean_size": 53.5, "mean_absolute_difference_in_changes_between_members_as_percent_of_their_mean_size": 13.0}}}]}